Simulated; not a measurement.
{"formula": "V(SO4)2", "space_group": "P1", "property": "band gap and magnetic moments under pressure", "method": {"name": "r²SCAN+U (U = 1 eV on V), from cells of slightly less and more volume with the shape and atoms relaxed, at 0 K", "program": "dft", "known_error": "In our tests of r²SCAN on nine mostly stiff crystals without moments, the gap's dE/d ln V was on average 1.0 eV from the measured one and its dE/dP 7 meV per GPa, though a soft crystal's error per GPa can be many times that, and those tests say nothing of a magnet's slopes."}, "notes": ["The remaining notes are on the crystal's structure and ground state.", "r²SCAN+U can choose the wrong magnetic order, or give one to a crystal that really has none.", "A U can give moments to a compound with one d electron that really has none, as it does the metal SrVO₃, and VO₂, whose ions really pair.", "With a U, an order of the d orbitals can distort a crystal far more than it really does."], "caution": "Some of these results are doubtful; see the notes after them.", "values": {"gap_slope_with_pressure_meV_per_GPa": 42.1, "gap_slope_with_log_volume_eV": -1.57, "least_direct_gap_slope_with_log_volume_eV": null, "log_moment_slope_with_log_volume": 0.41, "hydrostatic_bulk_modulus_GPa": 37.2}, "structure": {"cell": {"a": 8.059, "b": 8.117, "c": 8.723, "alpha": 63.12, "beta": 62.57, "gamma": 60.45}, "sites": [["V", "1a", 0, 0, 0], ["V", "1a", 0.1971, 0.2179, 0.3953], ["V", "1a", 0.5061, 0.5152, 0.4827], ["S", "1a", 0.108, 0.8209, 0.6798], ["S", "1a", 0.3127, 0.6162, 0.186], ["S", "1a", 0.4012, 0.121, 0.686], ["S", "1a", 0.5992, 0.9053, 0.177], ["S", "1a", 0.8084, 0.4125, 0.6849], ["S", "1a", 0.8827, 0.3309, 0.1823], ["O", "1a", 0.0044, 0.3986, 0.5365], ["O", "1a", 0.0219, 0.3158, 0.2617], ["O", "1a", 0.0606, 0.0253, 0.5564], ["O", "1a", 0.0702, 0.8485, 0.8599], ["O", "1a", 0.1063, 0.7553, 0.1758], ["O", "1a", 0.2498, 0.0648, 0.858], ["O", "1a", 0.3196, 0.4112, 0.2318], ["O", "1a", 0.3213, 0.631, 0.3492], ["O", "1a", 0.3296, 0.7113, 0.6208], ["O", "1a", 0.3533, 0.108, 0.5409], ["O", "1a", 0.3553, 0.3364, 0.648], ["O", "1a", 0.3916, 0.0272, 0.2631], ["O", "1a", 0.4684, 0.6554, 0.0272], ["O", "1a", 0.6031, 0.0012, 0.6755], ["O", "1a", 0.6211, 0.9084, 0.0054], ["O", "1a", 0.6388, 0.699, 0.3101], ["O", "1a", 0.6802, 0.38, 0.6224], ["O", "1a", 0.6858, 0.339, 0.3286], ["O", "1a", 0.7121, 0.5986, 0.7162], ["O", "1a", 0.7426, 0.975, 0.1716], ["O", "1a", 0.8455, 0.2386, 0.8454], ["O", "1a", 0.8728, 0.49, 0.0226], ["O", "1a", 0.9626, 0.1341, 0.1516], ["O", "1a", 0.9904, 0.7234, 0.7039]], "relaxed_in": "r²SCAN+U (U = 1 eV on V)", "starting_structure": "a calculated one from the Materials Project"}, "ground_state": {"method": "r²SCAN+U", "program": "dft", "energy_above_hull_meV_per_atom": 27, "band_gap_eV": 0.97, "magnetic_order": "ferromagnetic"}, "notes_on_the_results": {"notes": ["With 2% less and more volume (steps of 0.02 in ln V), and the shape and atoms relaxed, in the same magnetic order, the pressure changes by +0.82 and −0.67 GPa, which is a bulk modulus of 37.2 GPa. Each 1% of volume changes a by 0.36%, b by 0.35% and c by 0.30%, and the angles too.", "The r²SCAN+U gap changes by +31 meV when squeezed and by −31 meV when stretched, so dE/d ln V is −1.57 eV and dE/dP is 42.1 meV per GPa.", "The least direct gap changes by +33 meV when squeezed and by −42 meV when stretched. Those make no single slope. The squeezed side alone gives a dE/d ln V of −1.65 eV and the stretched side −2.11, and neither counts as a result.", "The integral of the spin density's size, which is 0.12 μB per atom, changes by −0.80% when squeezed and by +0.83% when stretched, so d ln m/d ln V is 0.41. The net moment doesn't change.", "Its elastic constants didn't settle whether the structure is mechanically stable, and these results are for it with its symmetry kept.", "The remaining notes are on the crystal's structure and ground state.", "The crystal's relaxation began in space group R3 with 33 atoms in the primitive cell, and didn't keep that symmetry.", "The crystal lies 27 meV per atom above another structure of this formula, one from the Materials Project in space group Pbca."]}, "run_times": {"this_property": ["r²SCAN+U relaxation in a fixed cell, 11 runs (33 atoms, 120 k-points, spin-polarised): from 3.9 min (6 steps) to 9.6 min (9 steps) on 16 vCPUs (AMD EPYC), summing to 70 min.", "r²SCAN+U single point with band energies, 3 runs (33 atoms, 120 k-points, spin-polarised): from 1.8 min to 1.9 min (both of those: bands at 53 k-points) on 16 vCPUs (AMD EPYC), summing to 5.6 min.", "Together these used 20 vCPU-hours."]}}